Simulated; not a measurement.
{"formula": "Ti2NbMo", "space_group": "F-43m", "property": "magnetic ground state among collinear orders", "method": {"name": "r²SCAN", "program": "dft", "known_error": "On metals with no moment on V to Ni or in an f shell in our tests, it told rightly whether a magnet has a net moment or is an antiferromagnet in 4 of 7, gave moments to 7 of 18 that have no magnetic order, and made weak magnets' moments several times too large. Its competing phases and elements may have used any of our builds. Put on one zero, their energies agreed within 0.13 meV per atom in nine of ten, but about one magnetic run in fifty ended in another state."}, "notes": ["The moments are spins alone, and a site's is that within a sphere whose radius is about 0.4 of its atom's shortest bond.", "A label such as Ti1 counts that element's sites, in the structure's order.", "The polarisation is averaged over about 0.1 eV.", "r²SCAN can give a metal moments that are too large, or that the real one lacks, and can choose the wrong order."], "caution": "Some of these results are doubtful; see the notes after them.", "values": {"magnetic_order": "ferromagnetic", "kind_of_order_is_decided_in_this_method": true, "net_moment_μB_per_formula_unit": 2.23, "magnetisation_T": 0.39, "site_moments_μB": {"Ti1": 0.78, "Ti2": 1.01, "Nb": 0.11, "Mo": -0.25}, "spin_polarisation_at_fermi_level_percent": 31, "list_of_orders": [{"order": "parallel spins", "energy_meV_per_magnetic_atom": 0}, {"order": "spins opposed in 1/4 of the Ti1–Ti2 pairs at 2.80 Å, half of the Ti2–Ti2 pairs at 4.57 Å and 7/12 of the Ti1–Ti2 pairs at 5.36 Å (0.3 to 0.8 μB on Ti)", "energy_meV_per_magnetic_atom": 47}, {"order": "spins opposed in 2/3 of the Ti2–Ti2 pairs at 4.57 Å (0.8 μB on only half of the Ti)", "energy_meV_per_magnetic_atom": 55}]}, "structure": {"cell": {"a": 6.462}, "sites": [["Ti", "4a", 0, 0, 0], ["Ti", "4c", 0.25, 0.25, 0.25], ["Nb", "4b", 0.5, 0.5, 0.5], ["Mo", "4d", 0.75, 0.75, 0.75]], "relaxed_in": "r²SCAN", "starting_structure": "a calculated one from the Open Quantum Materials Database"}, "ground_state": {"method": "r²SCAN", "program": "dft", "energy_above_hull_meV_per_atom": 33}, "notes_on_the_results": {"notes": ["By their coarse meshes of k-points, the list's energies can be several meV off.", "The opposed moments on Mo are too small to count in the order's name, and over 0.5 μB they would make it ferrimagnetic.", "This is the lowest state found from nine collinear starts. The list's distances and energies, per Ti, are from rougher runs with fewer k-points, on the structure relaxed from parallel spins. With the two compared states relaxed and with the full k-points, the best other state (spins opposed in 1/4 of the Ti1–Ti2 pairs at 2.80 Å, half of Ti2–Ti2 at 4.57 Å and 3/4 of Ti1–Ti2 at 5.36 Å) lies 48 meV per Ti higher. The list leaves out further states, from +55 up."]}}